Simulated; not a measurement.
{"formula": "V2Co21B6", "space_group": "Fm-3m", "property": "Raman spectrum", "method": {"name": "harmonic modes at Γ, from force constants by displacements in r²SCAN", "program": "The DFT code, with our own scripts for the modes and their symmetries", "known_error": "In our tests on 8 metals, half of 23 measured Raman lines were met within 2.1%, but three were 13 to 15% off."}, "notes": ["Only a few kinds of bond are examined in naming a mode's motion, so it may also stretch others.", "The lines' areas aren't calculated.", "Scattering by magnons is left out.", "The k-points can move a metal's low modes far: in our tests a denser mesh raised one by half in one metal, and made a large imaginary one real in another.", "The remaining notes are on the crystal's structure and ground state.", "r²SCAN puts the magnetic metals Cr, Fe and Co too low in energy beside many of their compounds, so one that has been made can seem unstable, most of all where that element is among its competing phases.", "r²SCAN can give a metal moments that are too large, or that the real one lacks, and can choose the wrong order."], "caution": "Some of these results are doubtful; see the notes after them.", "structure": {"cell": {"a": 10.367}, "sites": [["V", "8c", 0.25, 0.25, 0.25], ["Co", "4a", 0, 0, 0], ["Co", "32f", 0.3803, 0.3803, 0.3803], ["Co", "48h", 0, 0.1712, 0.1712], ["B", "24e", 0.2753, 0, 0]], "relaxed_in": "r²SCAN", "starting_structure": "a calculated one from the Materials Project"}, "values": {"lines_allowed_by_symmetry": 13, "strongest_line_cm-1": null, "strongest_line_percent_of_area": null, "strongest_line_efficiency_1e-9_per_cm_per_sr": null, "total_efficiency_1e-9_per_cm_per_sr": null, "lines": [{"frequency_cm-1": 155, "symmetry": "T2g", "kinetic_energy_and_motion": "Co 65%, V 35%"}, {"frequency_cm-1": 193, "symmetry": "Eg", "kinetic_energy_and_motion": "Co 90%"}, {"frequency_cm-1": 195, "symmetry": "T2g", "kinetic_energy_and_motion": "Co 91%"}, {"frequency_cm-1": 239, "symmetry": "T2g", "kinetic_energy_and_motion": "Co 57%, V 42%"}, {"frequency_cm-1": 262, "symmetry": "A1g", "kinetic_energy_and_motion": "Co 98%"}, {"frequency_cm-1": 279, "symmetry": "T2g", "kinetic_energy_and_motion": "Co 93%"}, {"frequency_cm-1": 285, "symmetry": "Eg", "kinetic_energy_and_motion": "Co 98%"}, {"frequency_cm-1": 297, "symmetry": "A1g", "kinetic_energy_and_motion": "Co 99%"}, {"frequency_cm-1": 312, "symmetry": "T2g", "kinetic_energy_and_motion": "Co 92%"}, {"frequency_cm-1": 325, "symmetry": "Eg", "kinetic_energy_and_motion": "Co 99%"}, {"frequency_cm-1": 494, "symmetry": "Eg", "kinetic_energy_and_motion": "B 87%; stretches Co–B"}, {"frequency_cm-1": 505, "symmetry": "A1g", "kinetic_energy_and_motion": "B 98%; stretches Co–B"}, {"frequency_cm-1": 575, "symmetry": "T2g", "kinetic_energy_and_motion": "B 98%; stretches Co–B"}], "optical_modes_by_where_symmetry_allows_them": {"Raman": "3A1g + 4Eg + 6T2g", "infrared": "8T1u", "neither Raman nor infrared": "A2g + 2A2u + 2Eu + 4T1g + 4T2u"}}, "ground_state": {"method": "r²SCAN", "program": "dft", "energy_above_hull_meV_per_atom": 40, "magnetic_order": "ferrimagnetic"}, "notes_on_the_results": {"notes": ["In r²SCAN the crystal has no gap, so any laser would be in resonance.", "A separate calculation of its harmonic spectrum, by frozen waves, found no imaginary mode at its own wavevectors."]}, "run_times": {"this_property": ["r²SCAN finite-difference Γ-point phonons with their ground state (29 atoms, 7×7×7 k-mesh, spin-polarised): 40 min on 16 vCPUs (Intel Xeon)."]}}